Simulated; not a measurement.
{"formula": "GdCuOSe", "space_group": "P4/nmm", "property": "Bader charges", "method": {"name": "r²SCAN, with Bader's analysis of the density", "program": "our DFT code", "known_error": "In our tests on over 100 crystals, our DFT code's and VASP's mean charges of an element differed by 0.01 e in the median, and by about 0.3 e at most, in perchlorates, where our DFT code's match a calculation with all the electrons."}, "notes": ["A Bader charge is not an oxidation state: in a salt it's usually smaller, and in an alloy it also counts how the atoms share the space.", "Our own script averages the atoms' charges, and gives any maximum of the density on a bond between two like atoms of a non-metal or metalloid to those atoms.", "The remaining notes are on the crystal's structure and ground state.", "The gap in r²SCAN is typically 20 to 30% too narrow, by our tests.", "r²SCAN can choose the wrong magnetic order, or give one to a crystal that really has none."], "structure": {"origin_choice": 2, "cell": {"a": 3.909, "c": 8.742}, "sites": [["Gd", "2c", 0.25, 0.25, 0.3677], ["Cu", "2a", 0.75, 0.25, 0], ["O", "2b", 0.75, 0.25, 0.5], ["Se", "2c", 0.25, 0.25, 0.8215]], "relaxed_in": "r²SCAN", "starting_structure": "a calculated one from the Materials Project"}, "values": {"mean_charges_e": {"Gd": 2.06, "Cu": 0.35, "O": -1.36, "Se": -1.05}, "mean_basin_volumes_Å3": {"Gd": 15.4, "Cu": 13.3, "O": 12.3, "Se": 25.7}}, "ground_state": {"method": "r²SCAN", "program": "our DFT code", "energy_above_hull_meV_per_atom": 0, "magnetic_order": "antiferromagnetic"}, "run_times": {"this_property": ["Our DFT code, r²SCAN single point with Bader charges (8 atoms, 294 k-points, spin-polarised): 48 s on 4 vCPUs (AMD EPYC)."]}}